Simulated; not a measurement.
{"formula": "AlN", "space_group": "P6_3mc", "property": "point defect", "of": {"defect": "S on N's site", "site": ["N", "2a", 0, 0, 0.3105]}, "method": {"name": "r²SCAN supercell at one k-point, searched from several starting structures in PBEsol, corrected for its size, and set against HSE06's band edges", "program": "VASP 6.6.1, with our DFT code for the band edges and the permittivity, and pydefect 0.10.1 for the correction", "known_error": "Twenty donors' levels were 0.15 eV from measured ones on average, but the seven deeper than 0.1 eV were 0.4 off and the worst 1.4; formation energies were 0.5 eV off for Schottky and Frenkel pairs, nearly all in halides, and a like calculation of neutral oxygen vacancies was 0.8 eV off."}, "notes": ["Charges from +1 to −1 were calculated, in a supercell of 96 atoms whose images lie 10.0 Å apart. There, at one mean-value k-point, away from Γ, VASP relaxed eleven defect structures with PBEsol, and then, with r²SCAN, the best at each charge that the defect held. A relaxation stops, often at its first step in the second functional, once it is predicted to gain under 4 meV more in the first or 8 meV in the second, and that gain is counted. One that runs out of steps may have up to 50 meV left. The size correction (after Kumagai and Oba) uses a static permittivity of 7.9 to 8.5 by axis. Of two sites it is on the one that is lowest at a charge of +1, by 0.12 eV in PBEsol. Its other charges were started only there, and on another site its levels may differ.", "Aligned by the mean electrostatic potential, HSE06's valence-band top lies 0.67 eV below r²SCAN's, and its conduction-band bottom 0.02 eV below r²SCAN's, whose gap is 4.66 eV with the supercell's settings. Unless it is said below, a deep level stays put while those edges move, so its depth changes by that edge's shift.", "The remaining notes are on the crystal's structure and ground state.", "A crystal with this formula and space group has been made, but this one began from another, predicted structure, and needn't have the same arrangement of atoms.", "The gap in r²SCAN is typically 20 to 30% too narrow, by our tests."], "caution": "Some of these results are doubtful; see the notes after them.", "values": {"host_band_gap_eV": 5.31, "stable_charges": [1, 0], "further_charges_may_be_stable": true, "transition_levels": [{"charges": "+1/0", "above_valence_band_eV": null, "below_conduction_band_eV": null}], "formation_energy_with_fermi_level_at_valence_band_top_eV": {"+1": -1.76, "0": null}, "formation_energy_with_fermi_level_in_mid_gap_eV": 0.89, "growth_for_these_energies": {"favours_the_defect": "most", "chemical_potentials_from_elements_at_0_K_eV": {"S": -2.07, "N": -3.24}, "in_equilibrium_with": ["elemental Al", "solid Al₂S₃ from the Materials Project"]}}, "structure": {"cell": {"a": 3.097, "c": 10.034}, "sites": [["Al", "2a", 0, 0, 0], ["Al", "2b", "1/3", "2/3", 0.2489], ["N", "2a", 0, 0, 0.3105], ["N", "2b", "1/3", "2/3", 0.0605]], "relaxed_in": "r²SCAN", "starting_structure": "a calculated one from the Open Quantum Materials Database"}, "ground_state": {"method": "r²SCAN", "program": "our DFT code", "energy_above_hull_meV_per_atom": 13, "magnetic_order": "none"}, "notes_on_the_results": {"notes": ["The level (+1/0) isn't settled: at a charge of 0, the search for a trapped electron found only one that has at most a quarter of its orbital on any one atom, and whose depth this method can't give. Such a carrier can still be a small polaron that one atom shares with its neighbours. By r²SCAN or r²SCAN+rVV10, with the self-interaction taken out, most that we examined had over two thirds of their orbital on seven atoms. It isn't known whether the defect can turn negative.", "At a charge of +1, it has 4 Al at 2.21 to 2.24 Å, where N had 4 Al at 1.89 Å.", "At a charge of −1 the extra electrons spread widely from each of the search's usual starting structures that settled in PBEsol, whose conduction band lies too low. So four distorted starting structures were relaxed again at a k-point where that band lies 0.82 eV higher. The lowest structure that kept those electrons localised wasn't the best at that charge back at the usual k-point. A DX centre isn't ruled out.", "These further numbers aren't settled. A state at a charge of 0 isn't counted, since a carrier might trap itself more deeply. If it is counted, then by r²SCAN's own states, at +1, 0 and −1, (+1/0) lies 0.09 eV below the conduction-band bottom. A carrier in a wide orbital is counted from its band edge there, and moves with it from r²SCAN to HSE06. The energy of an electron in a wide orbital depends on the cell. At its one k-point, the perfect crystal's lowest empty level lies 0.47 eV above the conduction-band bottom. At a charge of 0 the search for a trapped electron found one that is bound by 0.58 eV, but only 17% of it lies on its leading atom. The distortion that traps the electron costs 1.33 eV, so that its light would peak at 3.40 eV.", "These numbers aren't settled, and are only for information. With the Fermi level at the valence-band top, the formation energy came out at 3.45 eV or less at a charge of 0. A bound isn't a run's energy, but that of the next charge with a weakly bound carrier added.", "With the Fermi level at the valence-band top, the formation energy is 9.14 eV at a charge of −1. By these runs that charge is never stable, and in a larger cell the defect may not keep it.", "N₂ is taken as no richer than at 1000 K and 1 bar, and all else is at 0 K. With the Fermi level less than 1.76 eV above the valence-band top its energy is below zero, so it would form until it had pushed the Fermi level back. The supercell's shape and volume were held, and the strain around this S reaches its images, so the formation energies may be too high or too low.", "Only the nearest neighbours are listed, so longer bonds may be left out. HSE06 often makes so wide a gap too narrow, by a few tenths of an eV or, in the widest, by over 2 eV, so levels may lie further from one edge or both than is given, and one just inside the true gap may be missed. The edges' error also passes into the formation energies of charged states, and of those with a shallow or localised carrier.", "The remaining notes are on the crystal's structure and ground state.", "The crystal lies 13 meV per atom above another structure of this formula, a measured one (COD 9008860) in space group P6_3mc too but with its atoms arranged differently."]}, "run_times": {"this_property": ["Our DFT code, r²SCAN single point (8 atoms, 192 k-points): 7 s on 4 vCPUs (AMD EPYC).", "Our DFT code, HSE06 single point (8 atoms, 72 k-points): 8 s on 16 vCPUs (AMD EPYC).", "Our DFT code, r²SCAN single point with band energies (8 atoms, 300 k-points, bands at 4 k-points): 7 s on 4 vCPUs (AMD EPYC).", "Our DFT code, r²SCAN DFPT Γ-point phonons, permittivity and Born charges with their ground state (8 atoms, 192 k-points, further k-points of its own for the field's response): 11 s on 16 vCPUs (AMD EPYC).", "pydefect, finite-size charge corrections, 15 runs: 2 to 4 s each on 4 vCPUs (AMD EPYC), summing to 33 s.", "Its runs, timed or not, include those on the perfect crystal, and any on an element, but not those behind its hull of competing phases."]}}